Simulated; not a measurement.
{"formula": "CuAlTeS", "space_group": "Cc", "property": "point defect", "of": {"defect": "Al on Cu's site"}, "method": {"name": "r²SCAN supercell at one k-point, searched from several starting structures in PBEsol, corrected for its size, and set against HSE06's band edges", "program": "VASP 6.6.1, with our DFT code for the band edges and the permittivity, and pydefect 0.10.1 for the correction"}, "notes": ["Charges from +2 to −4 were calculated, in a supercell of 48 atoms whose images lie 10.5 Å apart. There, at one mean-value k-point, away from Γ, VASP relaxed 28 defect structures with PBEsol, and then, with r²SCAN, the best at each charge that the defect held. A relaxation stops, often at its first step in the second functional, once it is predicted to gain under 4 meV more in the first or 8 meV in the second, and that gain is counted. One that runs out of steps may have up to 50 meV left. The size correction (after Kumagai and Oba) uses a static permittivity of 9.3 to 9.8 by axis.", "The band edges are HSE06's, by our DFT code, 2.5 eV apart. Aligned by the mean electrostatic potential, HSE06's valence-band top lies 0.63 eV below r²SCAN's, and its conduction-band bottom 0.02 eV above r²SCAN's, whose gap is 1.83 eV with the supercell's settings. These values leave out spin–orbit coupling, which narrows the ground state's gap by 0.02 eV. Unless it is said below, a deep level stays put while those edges move, so its depth changes by that edge's shift.", "This Al has its usual valence at a charge of +2, so at −2 the last electrons may be trapped on the host's atoms beside it. Only the nearest neighbours are listed, so longer bonds may be left out.", "The remaining notes are on the crystal's structure and ground state.", "r²SCAN puts Cu's and Ag's filled d levels too high, so such a compound's gap is typically 0.6 to 1.1 eV too narrow, and can close."], "caution": "Some of these results are doubtful; see the notes after them.", "values": {"stable_charges": null, "transition_levels": null, "formation_energy_with_fermi_level_at_valence_band_top_eV": null, "formation_energy_with_fermi_level_in_mid_gap_eV": null}, "structure": {"cell": {"a": 8.003, "b": 8.001, "c": 6.83, "beta": 124.73}, "sites": [["Cu", "4a", 0, 0.1511, 0], ["Al", "4a", 0.0449, 0.3941, 0.4986], ["Te", "4a", 0.148, 0.121, 0.7497], ["S", "4a", 0.15, 0.3788, 0.249]], "relaxed_in": "r²SCAN", "starting_structure": "a calculated one from the Open Quantum Materials Database"}, "ground_state": {"method": "r²SCAN", "program": "our DFT code", "energy_above_hull_meV_per_atom": 45, "magnetic_order": "none"}, "notes_on_the_results": {"notes": ["The defect's levels aren't settled, since at a charge of −4 the whole cell rearranged. Started from the same rearrangement, the perfect supercell gains nothing that matters in PBEsol, so the rearrangement is the defect's own, and reaches too far for this cell.", "The study goes on without counting those runs of the defect, so none of the numbers below is settled. As the Fermi level rises through the gap, the defect's charge goes from +2 to 0, then −2. (+2/0) lies 1.35 eV above the valence-band top and 1.13 eV below the conduction-band bottom. It takes more than one electron at once, but there the charge +1 lies 0.09 eV higher, so near that a negative U isn't shown. (0/−2) lies 2.25 eV above the valence-band top and 0.23 eV below the conduction-band bottom. It takes more than one electron at once (negative U), and there the charge −1 lies 0.22 eV higher.", "At a charge of +2, it has 2 S at 2.32 Å and 2 Te at 2.62 Å, where Cu had 2 S at 2.31 Å and 2 Te at 2.59 Å. At a charge of 0, it has 2 S at 2.40 to 2.49 Å, 1 Al at 2.54 Å and 1 Te at 2.67 Å, where Cu had 2 S at 2.31 Å and 2 Te at 2.59 Å (of which 1 Te is now 3.55 Å away), and lies 1.1 Å off the site. At a charge of −2, it has 2 S at 2.53 to 2.59 Å, 2 Al at 2.57 to 2.60 Å and 2 Te at 3.02 to 3.21 Å, where Cu had 2 S at 2.31 Å and 2 Te at 2.59 Å, and lies 0.8 Å off the site, and one Al atom has moved 0.8 Å towards the defect's site.", "Formation energy, not settled: 2.19 eV with the Fermi level in mid-gap (−0.29 eV at the valence-band top and 1.94 eV at the conduction-band bottom), under the conditions of growth that favour the defect most, with chemical potentials, counted from the elements at 0 K, of −0.95 eV for Al and 0.00 eV for Cu, in equilibrium with elemental Cu, solid CuAlS₂ from the Materials Project and solid CuAl₅S₈ from the Materials Project. Under the conditions that favour it least, it costs 0.39 eV more. Where the energy is below zero, the defect would form until it had moved the Fermi level. These energies put the crystal 45 meV per atom above its competing phases of other formulas, so it is taken as level with them, which narrows the chemical potentials' range or fixes them.", "At a charge of 0 the defect can capture a hole from the valence-band top, which frees 1.26 eV. Its luminescence isn't settled, since its levels aren't, so these numbers are only for information. The atoms then move, by 11.0 amu^½ Å in mass-weighted distance, and give 0.63 eV to phonons, so the emission peaks at 0.63 eV. Of that relaxation, 0.04 eV is the correction for the cell's size, mostly for the ions' polarisation beyond it. The motion and its forces are only those within the cell. By the forces that set off that motion, the phonons' mean energy is 28 meV, and so the Huang–Rhys factor is 23. That makes the band 0.31 eV wide at half its height in the cold, and 0.44 eV at 300 K. The two states' parabolas cross 0.16 eV up, which is the classical barrier to capture without light. Any error in HSE06's gap passes into these energies. This capture is at the level (+1/0), 1.26 eV above the valence-band top and 1.22 eV below the conduction-band bottom. That isn't among the levels above, since the state at a charge of +1 misses being stable by 0.09 eV where it comes nearest. In that state, with one unpaired electron and 45% of the atoms' spin on one Al and one S, it has 2 S at 2.40 Å and 2 Te at 2.66 to 2.79 Å, where Cu had 2 S at 2.31 Å and 2 Te at 2.59 Å, and lies 0.4 Å off the site.", "At a charge of −4 at least one starting structure didn't settle, or rearranged the whole cell, and is left out. That near the conduction-band bottom, and at so high a charge, (0/−2) may not lie in the gap at all, given the error of the correction for the cell's size.", "These further numbers aren't settled. Another state at a charge of −4 isn't counted, since the whole cell rearranged. If it is counted, then by r²SCAN's own states, at +2, +1, 0, −1, −2, −3 and −4, the uncounted state at a charge of −4 misses being stable by 0.31 eV."], "on_the_method": {"known_error": "This sort of defect wasn't checked systematically, but donors' levels deeper than 0.1 eV were 0.4 eV from measured ones on average, and anion vacancies' 0.6 eV; formation energies were 0.5 eV off for Schottky and Frenkel pairs, nearly all in halides, and a like calculation of neutral oxygen vacancies was 0.8 eV off."}}, "run_times": {"this_property": ["Our DFT code, r²SCAN single point (8 atoms, 60 k-points): 6 s on 4 vCPUs (AMD EPYC 9R45).", "Our DFT code, HSE06 single point with band energies (8 atoms, 60 k-points, bands at 2 k-points): 96 s on 16 vCPUs (Intel Xeon).", "Our DFT code, r²SCAN single point with band energies (8 atoms, 5×5×5 k-mesh, bands at 4 k-points): 8 s on 4 vCPUs (AMD EPYC 9R45).", "Our DFT code, r²SCAN DFPT Γ-point phonons, permittivity and Born charges with their ground state (8 atoms, 80 k-points, 288-point k-mesh for the density and further k-points of its own for the field's response): 86 s on 16 vCPUs (AMD EPYC).", "pydefect, finite-size charge corrections, 32 runs: 2 to 3 s each on 4 vCPUs (AMD EPYC), summing to 67 s.", "Its runs, timed or not, include those on the perfect crystal, and any on an element, but not those behind its hull of competing phases."]}}